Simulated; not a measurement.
{"series": "Permittivity and gap: anatase TiO₂ with n times 1 Zn for Ti and 1 W for Ti, in the lowest arrangement found, stress-free", "what_changes": "the share", "about": "These values are gathered from the members' own records, and the series may have further members that aren't given here. A pair of members is compared in the methods that have both. The methods disagree on it if two put it in opposite orders, each by more than any stated margin, and it's otherwise too close to tell if one is within that margin. Signs are counted likewise. A percentage is null where the mean size is within the margin. Agreement between methods doesn't show that they're right.", "quantities": [{"quantity": "1000 over the mean static permittivity", "methods_and_checks": [{"for": ["n = 0"], "about": "DFT in VASP at 0 K, in small ordered cells, from structures that the learned potential PET-MAD proposed. Each functional has its own relaxations. A ferroelectric cell's permittivity is that of one frozen domain. So a dopant or strain that makes it more polar can lower it here, and yet raise it at room temperature, by bringing the Curie point nearer. No such permittivity has a check against measurements. Of the checks against measurements that bear on such cells, r²SCAN+rVV10 passed 1 and missed 2, as the members' records say."}, {"for": ["n = 1 in 16 formula units, Ti₁₄ZnWO₃₂", "n = 1 in 8 formula units, Ti₆ZnWO₁₆"], "about": "DFT in VASP at 0 K, in small ordered cells, from structures that the learned potential PET-MAD proposed. Each functional has its own relaxations. A ferroelectric cell's permittivity is that of one frozen domain. So a dopant or strain that makes it more polar can lower it here, and yet raise it at room temperature, by bringing the Curie point nearer. No such permittivity has a check against measurements. Of the checks against measurements that bear on such cells, r²SCAN+rVV10 passed 1 and missed 3, as the members' records say. It missed the check of changes with doping and alloying. A doped cell is one arrangement in one shape of cell, either of which can decide the sign of a change."}], "members": [{"member": "n = 0", "r²SCAN+rVV10": 21.0, "PBEsol": 19.3, "LDA": 22.4}, {"member": "n = 1 in 16 formula units, Ti₁₄ZnWO₃₂", "note": "As the cell repeats, its added Zn and W atoms form endless rows of sites under 4 Å apart. By formal charges, its ions' shifts give a polarisation in µC/cm² of 1.8 in r²SCAN+rVV10, 1.8 in PBEsol and 1.8 in the LDA.", "r²SCAN+rVV10": 21.1, "PBEsol": 18.3, "LDA": 23.4}, {"member": "n = 1 in 8 formula units, Ti₆ZnWO₁₆", "note": "As the cell repeats, its added Zn and W atoms form endless sheets of sites under 4 Å apart.", "r²SCAN+rVV10": 24.6, "PBEsol": 22.9, "LDA": 27.3}], "agreement": {"margin": 0.4, "all methods": {"on_each_member's_sign": {"agree": 3, "disagree": 0}, "on_each_pair's_order": {"agree": 2, "disagree": 1}}, "PBEsol against r²SCAN+rVV10": {"on_each_member's_sign": {"agree": 3, "disagree": 0}, "on_each_pair's_order": {"agree": 2, "disagree": 0, "too_close_to_tell": 1}, "mean_difference": -2.07, "mean_absolute_difference_as_percent_of_the_mean_size": 9.3, "mean_absolute_difference_in_changes_between_members_as_percent_of_their_mean_size": 30.6}, "LDA against r²SCAN+rVV10": {"on_each_member's_sign": {"agree": 3, "disagree": 0}, "on_each_pair's_order": {"agree": 2, "disagree": 0, "too_close_to_tell": 1}, "mean_difference": 2.13, "mean_absolute_difference_as_percent_of_the_mean_size": 9.6, "mean_absolute_difference_in_changes_between_members_as_percent_of_their_mean_size": 36.1}}}, {"quantity": "the permittivity between fields of ±1 MV/cm along the most polarisable axis", "methods_and_checks": [{"for": ["n = 0"], "about": "DFT in VASP at 0 K, in small ordered cells, from structures that the learned potential PET-MAD proposed. Each functional has its own relaxations. Of the checks against measurements that bear on such cells, r²SCAN+rVV10 passed none and missed 1, as the members' records say."}, {"for": ["n = 1 in 16 formula units, Ti₁₄ZnWO₃₂", "n = 1 in 8 formula units, Ti₆ZnWO₁₆"], "about": "DFT in VASP at 0 K, in small ordered cells, from structures that the learned potential PET-MAD proposed. Each functional has its own relaxations. Of the checks against measurements that bear on such cells, r²SCAN+rVV10 passed none and missed 1, as the members' records say. A doped cell is one arrangement in one shape of cell, either of which can decide the sign of a change."}], "members": [{"member": "n = 0", "r²SCAN+rVV10": 57.3, "PBEsol": 62.6, "LDA": 53.1}, {"member": "n = 1 in 16 formula units, Ti₁₄ZnWO₃₂", "note": "As the cell repeats, its added Zn and W atoms form endless rows of sites under 4 Å apart.", "r²SCAN+rVV10": 65.1, "PBEsol": 72.5, "LDA": 57.5}, {"member": "n = 1 in 8 formula units, Ti₆ZnWO₁₆", "note": "As the cell repeats, its added Zn and W atoms form endless sheets of sites under 4 Å apart.", "r²SCAN+rVV10": 49.0, "PBEsol": 52.8, "LDA": 43.6}], "agreement": {"margin": 1.7, "all methods": {"on_each_member's_sign": {"agree": 3, "disagree": 0}, "on_each_pair's_order": {"agree": 3, "disagree": 0}}, "PBEsol against r²SCAN+rVV10": {"on_each_member's_sign": {"agree": 3, "disagree": 0}, "on_each_pair's_order": {"agree": 3, "disagree": 0}, "mean_difference": 5.5, "mean_absolute_difference_as_percent_of_the_mean_size": 9.6, "mean_absolute_difference_in_changes_between_members_as_percent_of_their_mean_size": 22.4}, "LDA against r²SCAN+rVV10": {"on_each_member's_sign": {"agree": 3, "disagree": 0}, "on_each_pair's_order": {"agree": 3, "disagree": 0}, "mean_difference": -5.73, "mean_absolute_difference_as_percent_of_the_mean_size": 10.0, "mean_absolute_difference_in_changes_between_members_as_percent_of_their_mean_size": 21.1}}}, {"quantity": "the gap, in eV", "methods_and_checks": [{"for": ["n = 0"], "about": "DFT in VASP at 0 K, in small ordered cells, from structures that the learned potential PET-MAD proposed. Each functional has its own relaxations, but for the hybrids and any G₀W₀, which are on the r²SCAN+rVV10 structures. Of the checks against measurements that bear on such cells, HSE06 passed 1 and missed none, as the members' records say."}, {"for": ["n = 1 in 16 formula units, Ti₁₄ZnWO₃₂", "n = 1 in 8 formula units, Ti₆ZnWO₁₆"], "about": "DFT in VASP at 0 K, in small ordered cells, from structures that the learned potential PET-MAD proposed. Each functional has its own relaxations, but for the hybrids and any G₀W₀, which are on the r²SCAN+rVV10 structures. Of the checks against measurements that bear on such cells, HSE06 passed 1 and missed none, as the members' records say. A doped cell is one arrangement in one shape of cell, either of which can decide the sign of a change."}], "members": [{"member": "n = 0", "r²SCAN+rVV10": 2.55, "PBEsol": 2.14, "LDA": 2.11, "HSE06": 3.69, "dielectric-dependent hybrid": 3.5, "G₀W₀": 3.91}, {"member": "n = 1 in 16 formula units, Ti₁₄ZnWO₃₂", "note": "As the cell repeats, its added Zn and W atoms form endless rows of sites under 4 Å apart.", "r²SCAN+rVV10": 2.34, "PBEsol": 1.98, "LDA": 1.89, "HSE06": 3.56, "dielectric-dependent hybrid": 3.41}, {"member": "n = 1 in 8 formula units, Ti₆ZnWO₁₆", "note": "As the cell repeats, its added Zn and W atoms form endless sheets of sites under 4 Å apart.", "r²SCAN+rVV10": 2.56, "PBEsol": 2.17, "LDA": 2.16, "HSE06": 3.7, "dielectric-dependent hybrid": 3.59}], "agreement": {"margin": 0.02, "all methods": {"on_each_member's_sign": {"agree": 3, "disagree": 0}, "on_each_pair's_order": {"agree": 2, "disagree": 0, "too_close_to_tell": 1}}, "PBEsol against r²SCAN+rVV10": {"on_each_member's_sign": {"agree": 3, "disagree": 0}, "on_each_pair's_order": {"agree": 2, "disagree": 0, "too_close_to_tell": 1}, "mean_difference": -0.387, "mean_absolute_difference_as_percent_of_the_mean_size": 15.6, "mean_absolute_difference_in_changes_between_members_as_percent_of_their_mean_size": 22.7}, "LDA against r²SCAN+rVV10": {"on_each_member's_sign": {"agree": 3, "disagree": 0}, "on_each_pair's_order": {"agree": 2, "disagree": 0, "too_close_to_tell": 1}, "mean_difference": -0.43, "mean_absolute_difference_as_percent_of_the_mean_size": 17.3, "mean_absolute_difference_in_changes_between_members_as_percent_of_their_mean_size": 22.7}, "HSE06 against r²SCAN+rVV10": {"on_each_member's_sign": {"agree": 3, "disagree": 0}, "on_each_pair's_order": {"agree": 2, "disagree": 0, "too_close_to_tell": 1}, "mean_difference": 1.17, "mean_absolute_difference_as_percent_of_the_mean_size": 47.0, "mean_absolute_difference_in_changes_between_members_as_percent_of_their_mean_size": 36.4}, "dielectric-dependent hybrid against r²SCAN+rVV10": {"on_each_member's_sign": {"agree": 3, "disagree": 0}, "on_each_pair's_order": {"agree": 2, "disagree": 0, "too_close_to_tell": 1}, "mean_difference": 1.02, "mean_absolute_difference_as_percent_of_the_mean_size": 40.9, "mean_absolute_difference_in_changes_between_members_as_percent_of_their_mean_size": 54.5}}}]}